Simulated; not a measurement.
{"formula": "Zr2Co", "space_group": "I4/mcm", "property": "vacancy", "of": {"defect": "Co vacancy", "charge": 0}, "method": {"name": "r²SCAN supercell, relaxed in a fixed cell", "program": "dft", "known_error": "In 25 pure metals the vacancy's energy was 0.3 eV from the measured one on average and up to 1.1 eV off; no alloy or metallic compound was checked, and of magnetic compounds only two oxides, whose O vacancies were 0.3 and 0.9 eV too high."}, "notes": ["It is in an antiferromagnetic supercell of 48 atoms that repeats every 10.5 Å.", "In the compound the chemical potential of Co is at most its element's, and wherever it is lower, the vacancy costs less by as much.", "The remaining notes are on the crystal's structure and ground state.", "r²SCAN puts the magnetic metals Cr, Fe and Co too low in energy beside many of their compounds, so one that has been made can seem unstable, most of all where that element is among its competing phases.", "r²SCAN can give a metal moments that are too large, or that the real one lacks, and can choose the wrong order."], "caution": "The crystal's structure or ground state is in some doubt; see the notes after the results.", "structure": {"cell": {"a": 6.317, "c": 5.598}, "sites": [["Zr", "8h", 0.1752, 0.6752, 0], ["Co", "4a", 0, 0, 0.25]], "relaxed_in": "r²SCAN", "starting_structure": "a measured one from the Crystallography Open Database"}, "values": {"formation_energy_with_its_atom_put_in_its_element_eV": 1.75, "the_same_with_no_atom_moved_eV": 1.79, "element_as": "ferromagnetic fcc Co (space group Fm-3m, lower in r²SCAN than its usual form)", "change_of_net_moment_muB": 1.6}, "ground_state": {"method": "r²SCAN", "program": "dft", "energy_above_hull_meV_per_atom": 46, "magnetic_order": "antiferromagnetic"}, "notes_on_the_results": {"notes": ["Relaxing moves the nearest atoms: 8 Zr by under 0.01 Å; 2 Co by 0.05 Å outwards.", "A learned potential (PET-OMat) gave DFT its first guess, and found no other low minimum by pushing the atoms around this vacancy.", "The remaining notes are on the crystal's structure and ground state.", "Learned potentials relaxed some other structures of this formula and put them higher, and DFT didn't calculate them, so one may still be lower.", "In its magnetic order, a distortion strains the crystal by up to 0.3%, which is averaged out in the structure that is given."]}, "run_times": {"this_property": ["The learned potential PET-OMat, relaxations of a supercell with a vacancy (47 atoms, 1 defect position): 19 s on 16 vCPUs (Intel Xeon).", "r²SCAN relaxation in a fixed cell, 2 runs (3×3×3 k-mesh, spin-polarised, 4 steps): 66 s (48 atoms) and 3.0 min (47 atoms) on 16 vCPUs.", "r²SCAN single point, 3 runs (spin-polarised): from 48 s (12 atoms, 768 k-points) to 6.4 min (47 atoms, 192 k-points) on 16 vCPUs (Intel Xeon), summing to 8.9 min.", "r²SCAN single point (12 atoms, 108 k-points, spin-polarised): 45 s on 4 vCPUs (Intel Xeon).", "Together these used 3.6 vCPU-hours.", "Its runs, timed or not, include those on the perfect crystal, but not any shared ones behind its element's energy."]}}